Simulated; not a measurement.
{"formula": "HgZn2Se3", "space_group": "Cc", "property": "point defect", "of": {"defect": "La on Hg's site"}, "method": {"name": "HSE06 supercell at one k-point, with the atoms held where r²SCAN+rVV10 left them after a search in PBEsol, and corrected for its size", "program": "VASP 6.6.1, with our DFT code for the band gap and the permittivities, and pydefect 0.10.1 for the correction", "known_error": "Twenty donors' levels were 0.13 eV from measured ones on average, but the eight deeper than 0.1 eV were 0.3 off and the worst 1.2."}, "notes": ["Charges from +1 to −1 were calculated, in a supercell of 48 atoms whose images lie 10.8 Å apart. There, at one mean-value k-point, away from Γ, VASP relaxed twelve defect structures with PBEsol, and then, with r²SCAN+rVV10, the best at each charge that the defect held. A relaxation stops, often at its first step in the second functional, once it is predicted to gain under 4 meV more in the first or 8 meV in the second, and that gain is counted. One that runs out of steps may have up to 50 meV left. The size correction (after Kumagai and Oba) uses a static permittivity of 12.6 to 13.4 by axis.", "Only the nearest neighbours are listed, so longer bonds may be left out.", "A shallow level's depth isn't the hybrid's own, since the model takes its mass and permittivity from the study in r²SCAN.", "The remaining notes are on the crystal's structure and ground state.", "Without spin–orbit coupling, a narrow gap in r²SCAN+rVV10 of a compound of Sb, Te, Hg or Tl can be too wide as well as too narrow.", "With spin–orbit coupling a gap in r²SCAN+rVV10 is usually too narrow, so it needn't be nearer the real one than the gap without."], "caution": "Some of these results are doubtful; see the notes after them.", "values": {"host_band_gap_eV": 1.44, "stable_charges": [1, 0], "transition_levels": [{"charges": "+1/0", "above_valence_band_eV": 1.44, "below_conduction_band_eV": 0.0, "kind": "shallow donor"}]}, "structure": {"cell": {"a": 7.094, "b": 12.335, "c": 7.073, "beta": 109.09}, "sites": [["Hg", "4a", 0, 0.0873, 0], ["Zn", "4a", 0.0025, 0.417, 0.0037], ["Zn", "4a", 0.0034, 0.2545, 0.5056], ["Se", "4a", 0.1055, 0.4184, 0.3698], ["Se", "4a", 0.1379, 0.2629, 0.8726], ["Se", "4a", 0.1405, 0.0947, 0.3961]], "relaxed_in": "r²SCAN+rVV10", "starting_structure": "a calculated one from the Alexandria database"}, "ground_state": {"method": "r²SCAN+rVV10", "program": "our DFT code", "energy_above_hull_meV_per_atom": 15, "magnetic_order": "none"}, "notes_on_the_results": {"notes": ["VASP then ran HSE06 on two of the defect's structures and on the perfect cell, with the atoms held. Those are the states that were stable in r²SCAN or might become so, with any other spin that lay lowest in PBEsol but that neither of the two could hold, and the hybrid hasn't tested any other charge. The valence-band top is the perfect cell's highest level, moved by r²SCAN's step from its k-point to the true top, and the gap of 1.4 eV is HSE06's by our DFT code. These values leave out spin–orbit coupling, which narrows the ground state's gap by 0.11 eV.", "As the Fermi level rises through the gap, the defect's charge goes from +1 to 0. (+1/0) is shallow: no deeper state of its electron was found, and a hydrogen-like model with a calculated band mass of 0.099 free-electron masses binds it by under 0.01 eV. No negative state was found to be stable in the gap.", "Counting from the valence-band top, the study from r²SCAN+rVV10's energies, in the same gap, has (+1/0) shallow, under 0.01 eV from the conduction-band bottom by a hydrogen-like model.", "At a charge of +1, it has 4 Se at 2.83 to 3.00 Å, where Hg had 4 Se at 2.65 Å, and lies 0.7 Å off the site.", "In HSE06 some of the charge is in a band at a charge of 0, so that state is left out.", "Where La has a partly filled d or f shell, its levels are less sure, since its structures and spins come from semilocal functionals, and a hybrid too can misplace such a shell. At a charge of −1 the extra electrons spread widely from each of the search's usual starting structures that settled in PBEsol, whose conduction band lies too low. So four distorted starting structures were relaxed again at a k-point where that band lies 0.49 eV higher. The lowest structure that kept those electrons localised was relaxed in r²SCAN+rVV10 at the usual k-point, and kept them there too.", "These further numbers aren't settled. A state at a charge of 0 isn't counted, since some of the charge is in a band. If it is counted, then by HSE06's own states, at +1 and 0, (+1/0) lies 0.86 eV inside the conduction band. The energy of so spread an electron depends on the cell. At its one k-point, the perfect crystal's lowest empty level lies 1.10 eV above the conduction-band bottom, and the electron gains up to 0.11 eV by exchange with itself."]}, "run_times": {"this_property": ["Our DFT code, r²SCAN single point, 2 runs (12 atoms): 14 s (36 k-points) and 34 s (135 k-points) on 4 vCPUs (AMD EPYC).", "Our DFT code, r²SCAN single point with band energies (12 atoms, 100 k-points, bands at 150 k-points): 22 s on 16 vCPUs (AMD EPYC).", "Our DFT code, r²SCAN single point with band energies, 2 runs (12 atoms): 22 s (4×4×4 k-mesh, bands at 4 k-points) and 26 s (100 k-points, bands at 5 k-points) on 4 vCPUs (AMD EPYC).", "Our DFT code, HSE06 single point (12 atoms, 4×4×4 k-mesh): 2.6 min on 16 vCPUs (AMD EPYC).", "Our DFT code, r²SCAN DFPT Γ-point phonons, permittivity and Born charges with their ground state (12 atoms, 100 k-points, further k-points of its own for the field's response): 3.1 min on 16 vCPUs (AMD EPYC).", "pydefect, finite-size charge corrections, 14 runs: 2 to 4 s each on 4 vCPUs, summing to 31 s.", "Its runs, timed or not, include those on the perfect crystal, and the semilocal search for the defect's structures."]}}